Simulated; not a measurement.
{"formula": "Ag2AlBS4", "space_group": "I-4", "property": "point defect", "of": {"defect": "S on Al's site"}, "method": {"name": "r²SCAN supercell at one k-point, searched from several starting structures in PBEsol, corrected for its size, and set against HSE06's band edges", "program": "VASP 6.6.1, with our DFT code for the band edges and the permittivity, and pydefect 0.10.1 for the correction"}, "notes": ["Charges from +3 to −3 were calculated, in a supercell of 48 atoms whose images lie 10.0 Å apart. There, at one mean-value k-point, away from Γ, VASP relaxed 29 defect structures with PBEsol, and then, with r²SCAN, the best at each charge that the defect held. A relaxation stops, often at its first step in the second functional, once it is predicted to gain under 4 meV more in the first or 8 meV in the second, and that gain is counted. One that runs out of steps may have up to 50 meV left. The size correction (after Kumagai and Oba) uses a static permittivity of 8.0 to 8.7 by axis.", "The remaining notes are on the crystal's structure and ground state.", "r²SCAN puts Cu's and Ag's filled d levels too high, so such a compound's gap is typically 0.6 to 1.1 eV too narrow, and can close."], "caution": "Some of these results are doubtful; see the notes after them.", "structure": {"cell": {"a": 5.59, "c": 9.546}, "sites": [["Ag", "2a", 0, 0, 0], ["Ag", "2c", 0, 0.5, 0.25], ["Al", "2b", 0, 0, 0.5], ["B", "2d", 0, 0.5, 0.75], ["S", "8g", 0.1821, 0.2784, 0.6353]], "relaxed_in": "r²SCAN", "starting_structure": "a calculated one from the Alexandria database"}, "values": {"host_band_gap_eV": 3.23, "stable_charges": null, "transition_levels": [{"charges": "+2/+1", "above_valence_band_eV": null, "below_conduction_band_eV": null}, {"charges": "+1/0", "above_valence_band_eV": null, "below_conduction_band_eV": null}, {"charges": "0/-1", "above_valence_band_eV": 1.05, "below_conduction_band_eV": 2.18}, {"charges": "-1/-3", "above_valence_band_eV": 2.08, "below_conduction_band_eV": 1.15}], "formation_energy_with_fermi_level_at_valence_band_top_eV": {"+2": null, "+1": null, "0": 2.25, "-1": 3.3, "-2": 5.38, "-3": 7.45}, "formation_energy_with_fermi_level_in_mid_gap_eV": 1.68, "growth_for_these_energies": {"favours_the_defect": "most", "chemical_potentials_from_elements_at_0_K_eV": {"S": -0.18, "Al": -3.18}, "in_equilibrium_with": ["the phases into which the crystal would decompose, in its place", "solid AgAlS₂ from the Materials Project", "solid AgBS₂ (structure by analogy)", "solid BS₂", "solid Ag₃BS₃ (structure by analogy)"]}, "opposite_growth": {"chemical_potentials_from_elements_at_0_K_eV": {"S": -0.47, "Al": -2.7}, "in_equilibrium_with": ["the phases into which the crystal would decompose, in its place", "elemental Ag", "solid AgAlS₂ from the Materials Project", "solid AgBS₂ (structure by analogy)", "solid B₂S₃ from our own calculations"], "adds_to_formation_energy_eV": 0.77}, "unpaired_electrons": {"+2": 1, "+1": 0, "0": 1, "-1": 0, "-3": 0}, "capture_of_a_carrier": {"charge_before": -3, "captures": "hole", "zero_phonon_line_eV": 2.07, "relaxation_energy_eV": 0.36, "mean_phonon_energy_meV": null, "huang_rhys_factor": null, "classical_barrier_to_nonradiative_capture_eV": null, "emission_peak_if_radiative_eV": 1.71, "emission_width_at_300_K_eV": 0.33}}, "ground_state": {"method": "r²SCAN", "program": "our DFT code", "energy_above_hull_meV_per_atom": 28, "magnetic_order": "none"}, "notes_on_the_results": {"notes": ["Aligned by the mean electrostatic potential, HSE06's valence-band top lies 0.53 eV below r²SCAN's, and its conduction-band bottom 0.16 eV above r²SCAN's, whose gap is 2.54 eV with the supercell's settings. Unless it is said below, a deep level stays put while those edges move, so its depth changes by that edge's shift.", "The level (−1/−3) takes more than one electron at once, but there the charge −2 lies 0.00 eV higher, so near that a negative U isn't shown. It isn't clear whether one of its orbitals shifts with a band edge from r²SCAN to HSE06, which leaves its level (+2/+1) unsettled.", "At a charge of +2, with one unpaired electron and 32% of the atoms' spin on one S, it has 2 S at 2.07 to 2.15 Å, where Al had 4 S at 2.26 Å (of which 2 S are now 2.57 to 2.79 Å away), and lies 0.3 Å off the site. At a charge of +1, it has 3 S at 2.05 to 2.47 Å, where Al had 4 S at 2.26 Å (of which 1 S is now 3.27 Å away), and lies 1.1 Å off the site. At a charge of 0, with one unpaired electron and 48% of the atoms' spin on two S, it has 2 S at 2.07 to 2.24 Å, where Al had 4 S at 2.26 Å (of which 2 S are now 2.59 to 3.21 Å away), and lies 1.1 Å off the site. At a charge of −1, it has 2 S at 2.13 Å, where Al had 4 S at 2.26 Å (of which 2 S are now 2.80 to 3.16 Å away), and lies 1.0 Å off the site, and one S atom has moved 0.8 Å away from the defect's site. At a charge of −3, it has 1 S at 2.06 Å and 1 Ag at 2.45 Å, where Al had 4 S at 2.26 Å (of which 3 S are now 3.05 to 3.65 Å away), and lies 2.0 Å off the site, and 2 Ag atoms have moved 1.7 to 1.9 Å off their sites.", "These energies put the crystal 28 meV per atom above its competing phases of other formulas, which is within the functional's error, so it is taken as level with them, which narrows the chemical potentials' range or fixes them.", "At a charge of −3 the defect can capture a hole from the valence-band top, which frees 2.07 eV. The atoms then rearrange, by 23.5 amu^½ Å in mass-weighted distance, and give 0.36 eV to phonons, so the emission peaks at 1.71 eV. An atom moves by 1.5 Å or more, so that distance is too long if a like site lies nearer. By the forces that set off that motion, the phonons' mean energy is 19 meV, and so the Huang–Rhys factor is 19. That makes the band 0.19 eV wide at half its height in the cold, and 0.33 eV at 300 K. The two states' parabolas cross 2.0 eV up, which is the classical barrier to capture without light. Any error in HSE06's gap passes into these energies. This capture is at the level (−2/−3), 2.07 eV above the valence-band top and 1.16 eV below the conduction-band bottom. That isn't among the levels above, since the state at a charge of −2 seems to miss being stable by 0.00 eV (which isn't settled) where it comes nearest. In that state, with one unpaired electron and 40% of the atoms' spin on one S, it has 1 S at 2.05 Å and 1 Ag at 2.50 Å, where Al had 4 S at 2.26 Å (of which 3 S are now 2.81 to 3.23 Å away), and lies 1.4 Å off the site, and one S atom has moved 1.1 Å away from the defect's site. One pair of parabolas doesn't describe so long a move, so the phonons' energy, the Huang–Rhys factor and the barrier can't be trusted. In our tests in GaN, this method's emission peaks were 0.15 to 0.9 eV too low.", "At a charge of −3 at least one starting structure didn't settle, or rearranged the whole cell, and is left out.", "This method gives each carrier all of its band edge's move from r²SCAN to HSE06, or none of it, though a carrier may really take a part. Carriers that several atoms near the defect share are given none, which may leave the calculated state too low at a charge of +3, +2, +1, 0 and −2. Carriers in a wide orbital are given all of it, which raises the calculated state by 1.1 eV at a charge of +3, and may be too much. So the energy at a charge of +3, +2 or +1 turns on that, and isn't settled. That leaves the list of stable charges and the levels (+2/+1) and (+1/0) unsettled.", "These numbers aren't settled, and are only for information. The charges that came out stable are +2, +1, 0, −1 and −3. With the Fermi level at the valence-band top, the formation energy came out at 3.04 eV at a charge of +3, 1.71 eV at +2 and 1.72 eV at +1. Counted from the valence-band top, the runs put the level (+2/+1) at 0.01 eV and the level (+1/0) at 0.53 eV.", "With the Fermi level less than 0.74 eV below the conduction-band bottom its energy is below zero, so it would form until it had pushed the Fermi level back.", "The size correction reaches 1.8 eV, so the energy at a charge of −3 is less sure. At a charge of −3 it has moved so far that it is really an interstitial beside a vacancy. Only the nearest neighbours are listed, so longer bonds may be left out. HSE06 often makes so wide a gap too narrow, by a few tenths of an eV or, in the widest, by over 2 eV, so levels may lie further from one edge or both than is given, and one just inside the true gap may be missed. The edges' error also passes into the formation energies of charged states, and of those with a shallow or localised carrier."], "on_the_method": {"known_error": "This sort of defect wasn't checked systematically, but donors' levels deeper than 0.1 eV were 0.4 eV from measured ones on average, and anion vacancies' 0.6 eV; formation energies were 0.5 eV off for Schottky and Frenkel pairs, nearly all in halides, and a like calculation of neutral oxygen vacancies was 0.8 eV off."}}, "run_times": {"this_property": ["Our DFT code, r²SCAN single point (8 atoms, 4×4×4 k-mesh): 12 s on 4 vCPUs (AMD EPYC 7R43).", "Our DFT code, HSE06 single point with band energies (8 atoms, 4×4×4 k-mesh, bands at 1 k-point): 19 s on 16 vCPUs (Intel Xeon).", "Our DFT code, r²SCAN single point with band energies (8 atoms, 128 k-points, bands at 4 k-points): 8 s on 4 vCPUs (Intel Xeon Platinum 8488C).", "Our DFT code, r²SCAN DFPT Γ-point phonons, permittivity and Born charges with their ground state (8 atoms, 5×5×5 k-mesh, further k-points of its own for the field's response): 19 s on 16 vCPUs (AMD EPYC).", "pydefect, finite-size charge corrections, 36 runs: 1 to 3 s each on 4 vCPUs, summing to 70 s.", "Its runs, timed or not, include those on the perfect crystal, and any on an element, but not those behind its hull of competing phases."]}}